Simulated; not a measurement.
{"series": "Guests put into the same voids of amorphous Ru₇₂B₂₈, in which only the guest changes", "guest": "Zr", "host": "amorphous Ru₇₂B₂₈", "what": "One extra Zr atom, put in turn into each cell's roomiest void and the roomiest that lies 4.5 Å or more from that, and the lowest way that was found out of the place in which it comes to rest. That can be the site of a host atom, which it has pushed away. These are single hops, often uphill or with neighbours moving too, and not a path across the film.", "method": "Plane-wave PAW DFT in our DFT code, in neutral cells at the host's own lattice, with a Gaussian smearing of 0.1 eV and no vibrational terms. r²SCAN relaxed the atoms to about 0.025 eV/Å, and ran climbing-image elastic bands to 0.06, at the one k-point (¼, ¼, ¼) and without the program's default test that a top has only one unstable direction. Its energies are single points with a search for lower electronic states, on a shifted 2×2×2 mesh, with a smooth cutoff centred on 510 eV, and are extrapolated to no smearing. PBEsol and RPBE have the same structures, scaled to the host's volume in that functional, with no relaxation or search of their own, so a very low barrier can come out negative. They start from r²SCAN's state, or for a foreign guest from V to Ni afresh, with a moment on it.", "search": "The learned potential PET-MAD-S 1.6 let the guest fall, up to six times, to any lower state that it found within 2 Å or behind a barrier under 0.3 eV. It then pulled it in up to 16 directions until it rested in a well 2 Å or more away, and relaxed up to six of those paths. r²SCAN ran up to four of the lowest. From r²SCAN's start, another learned potential then made bands to up to 32 points around the guest, and r²SCAN ran up to three of the lowest. Where r²SCAN met a lower start, both searches proposed again from there, for up to six rounds in all. r²SCAN's lowest band from the last start that moves the guest 1.8 Å or more is given, with any that ends in a well preferred.", "definitions": "The solution energy is the cell's with the guest, less the host's and that of an atom of the guest's element. Where the host relaxed to a lower state once the guest was taken out, that state is the reference (host_settled_by_eV). The barrier is the path's top over its start, and the top over the element is the sum of those two. Any settling of the glass along the path counts in its top and end. Where the guest's resting place includes the chief moves of a still lower state, which the same cell reached once a guest was taken out in another run, that one is the reference (host_settled_in_another_run_by_eV). An element's reference is its crystal, relaxed in each functional: hexagonal close-packed Zr. A rate is (kT/h) exp(−barrier/kT), with that prefactor assumed, for a guest that is already at the start. It ignores the hop back, and so is no rate of diffusion. Neighbours lie within 0.45 Å of the sum of the two covalent radii. Charges and volumes are Bader's, and are null where the program warned of unstable basins at or beside the guest, and for Be, whose charges proved erratic. Moments are Hirshfeld's, and in a host that is otherwise no magnet a small one on the cell alone may be an artefact. atoms_near lists those within 3.6 Å of the guest, by their x, y and z from it in Å. band is at the one k-point, and gives each image's distance of the guest from its start in Å, and its energy in eV. Of the other bands, an unfinished one was usually stopped as too high, so its top is no saddle, and one to no well ends under 0.05 eV below its top. band's_warnings are the program's own codes. estimated_change_at_a_relaxed_volume_eV comes from the pressures and the bulk modulus, and isn't included in any value.", "lab_check": "This missed its check. In 16 scored cases in Pd–Cu–Si and Fe–Ni–B glasses, the main method's mean barrier was on average 58% from the measured activation energy of diffusion (as tabulated by Faupel et al., Rev. Mod. Phys., 2003), and too low in all, where our mark was 25%. So these single hops' barriers and rates shouldn't be taken for those of long-range diffusion. Changes between guests in one glass were off by a mean of 0.84 eV, or 95% of their measured size, and 29 of the 45 over 0.3 eV had the right sign. No solution energy was checked.", "known_errors": "Sites differ, so in nitrides and carbides a case's mean solution energy has a standard error of about 0.24 eV (34% of its typical size), and its mean barrier one of 0.23 eV (18%). In other hosts those are 0.16 eV (26%) and 0.18 eV (16%). A missed path leaves a barrier too high, and a missed site leaves a solution energy too high and usually its barrier too low. A settling of the glass that no run exposed counts as binding, and leaves a solution energy too low. The later rounds of the search lowered the first round's top by over 0.1 eV in 161 of 791 voids. In 5% of hops the motion across the top is chiefly the host's, so the barrier of the guest's own step may differ. In 15 cases, a search twice as hard from another seed moved 90 solution energies by a mean of 0.24 eV (31% of their mean size): 22 down and 14 up by over 0.1 eV, and at worst by 2.0. It moved 88 barriers by a mean of 0.29 eV (22% of their mean size): 22 down and 24 up by over 0.1 eV, and at worst by 2.5. It moved those 15 cases' mean barriers by a mean of 0.16 eV (12% of their mean size). Going from the one k-point to the mesh moved 1309 barriers of voids and vacancies by a mean of 0.05 eV (5% of their mean size), and a 3×3×3 mesh then moved 16 voids' barriers by a mean of 0.02 eV (1% of their mean size). VASP's r²SCAN, on the same structures, differed from 23 barriers by a mean of 0.005 eV (0.5% of their mean size). The test of a top's order left 13 voids' barriers unchanged, 12 of them in metallic glasses. Three more, in trial cells of nitrides, gave no comparison, as the repeat found a lower start. No larger cell was tried.", "the_host": {"cells": "3 periodic cells with no surface, chosen from four or five for a low energy and no strong Bragg peak, though so small a cell can be partly ordered or demixed. Learned potentials quenched them from the melt (NEP89, under 1 GPa, at about 10, 40 and 600 K/ps). The learned PET-MAD-S 1.6 annealed each briefly and kept whichever of 270 or more local disturbances, swaps of unlike atoms among them, lowered it, and r²SCAN relaxed it to about zero stress. Such a glass can still settle further, and a deposited film can be more porous, less pure or crystalline.", "atoms_in_a_cell": {"B": 30, "Ru": 78}, "in_r²SCAN_without_spin": {"density_g_cm3": 10.73, "one_cell's_rough_bulk_modulus_GPa": 310, "states_at_the_Fermi_level_per_eV_and_atom": 0.76, "mean_Bader_charges_e": {"B": -0.12, "Ru": 0.05}}}, "over_the_voids": {"top_over_the_element_eV": {"count": 6, "mean": {"r²SCAN": 1.11, "PBEsol": 1.3, "RPBE": 1.1}, "r²SCAN's_range": [-0.05], "r²SCAN's_standard_error": 0.33, "methods'_agreement_beyond_0.05_eV": {"on_each_member's_sign": {"agree": 5, "disagree": 0, "too_close_to_tell": 1}, "on_each_pair's_order": {"agree": 14, "disagree": 0, "too_close_to_tell": 1}}}}, "voids": [{"cell": 1, "doubts": ["Some of these results are doubtful; see the notes after them."], "top_over_the_element_eV": {"r²SCAN": 0.59, "PBEsol": 0.81, "RPBE": 0.64}, "in_r²SCAN": {"start's_distance_from_the_void_Å": 1.4, "at_the_start": {"neighbours": {"B": {"count": 2, "shortest_Å": 2.45, "mean_Å": 2.49}, "Ru": {"count": 13, "shortest_Å": 2.54, "mean_Å": 3.01}}, "charge_e": 1.63, "volume_Å³": 11.8, "moment_μB": 0.0}, "host_atoms_displaced_over_1_Å_at_the_start": {"B": 1, "Ru": 2}, "rise_in_the_cell's_pressure_on_insertion_GPa": 5.25, "estimated_change_at_a_relaxed_volume_eV": {"solution_energy": -0.34, "barrier": -0.05}, "at_the_top": {"neighbours": {"B": {"count": 2, "shortest_Å": 2.43, "mean_Å": 2.57}, "Ru": {"count": 13, "shortest_Å": 2.56, "mean_Å": 3.01}}, "charge_e": 1.65, "volume_Å³": 12.3, "moment_μB": 0.0, "atoms_near": "B 1.29 1.25 1.63; Ru -0.02 0.99 -2.36; Ru -2.10 -0.59 -1.43; Ru -1.00 -1.34 2.11; B 1.86 -1.17 -1.60; Ru 1.18 -2.47 -0.05; Ru 2.59 -0.52 1.08; Ru 0.58 2.85 0.30; Ru -0.89 1.61 2.35; Ru -1.77 2.23 -1.19; Ru -2.97 0.64 0.66; Ru -0.02 -1.56 -2.73; Ru 3.02 0.52 -1.19; B -0.59 -3.13 0.99; B 2.11 2.48 -1.11; Ru 1.16 -0.05 3.30"}, "moving_most_across_the_top": "Ru, 2.6 Å from the guest", "at_the_end": {"neighbours": {"B": {"count": 3, "shortest_Å": 2.53, "mean_Å": 2.58}, "Ru": {"count": 12, "shortest_Å": 2.54, "mean_Å": 2.9}}, "charge_e": 1.68, "volume_Å³": 11.6, "moment_μB": 0.0, "cell's_moment_μB": 0.6}, "jump_Å": 2.0, "neighbours_left_behind": 6, "other_atoms_that_moved_over_1_Å": ["B 2.1", "Ru 2.0", "Ru 1.9", "B 1.4", "B 1.2", "Ru 1.1", "Ru 1.0", "Ru 1.0"], "band": [[0.0, 0.0], [0.1, 0.24], [0.1, 0.19], [0.3, 0.53], [0.9, -1.02], [1.3, -1.15], [1.5, -1.41], [1.6, -1.38], [1.5, -0.62], [1.6, -0.31], [2.0, -0.18]], "band's_warnings": ["neb_end_point"], "other_bands'_tops_eV": ["0.53", "2.85"], "moved_with_spin": false, "rise_in_the_cell's_pressure_from_start_to_top_GPa": 0.38}, "notes_on_the_results": {"doubts": ["Between its ends the band dips 1.2 eV below both, so the barrier isn't that of leaving the lowest state on the way."]}}, {"cell": 1, "took_the_site_of_a_host_atom": "Ru", "doubts": ["Some of these results are doubtful; see the notes after them."], "top_over_the_element_eV": {"PBEsol": 1.9, "RPBE": 1.59}, "in_r²SCAN": {"start's_distance_from_the_void_Å": 1.8, "at_the_start": {"neighbours": {"B": {"count": 5, "shortest_Å": 2.46, "mean_Å": 2.58}, "Ru": {"count": 13, "shortest_Å": 2.67, "mean_Å": 3.06}}, "charge_e": 1.75, "volume_Å³": 11.6, "moment_μB": 0.0, "atoms_near": "B 1.88 -1.56 -0.27; B -1.01 -2.21 -0.46; B 0.26 -0.41 2.48; B -1.44 1.65 -1.29; Ru 0.72 2.06 -1.55; Ru -2.38 -0.50 -1.22; Ru 0.62 -2.26 1.44; Ru 0.07 2.37 1.41; Ru -2.36 1.51 0.62; B 1.97 2.07 0.44; Ru 2.17 0.58 1.89; Ru 2.90 0.36 -0.65; Ru 1.52 -0.67 -2.55; Ru -2.38 -1.72 1.30; Ru -1.56 0.51 2.77; Ru -0.71 -1.84 -2.68; Ru -1.27 0.81 -3.24"}, "host_atoms_displaced_over_1_Å_at_the_start": {"B": 1, "Ru": 3}, "rise_in_the_cell's_pressure_on_insertion_GPa": 4.47, "estimated_change_at_a_relaxed_volume_eV": {"solution_energy": -0.25, "barrier": -0.33}, "at_the_top": {"neighbours": {"B": {"count": 4, "shortest_Å": 2.39, "mean_Å": 2.48}, "Ru": {"count": 13, "shortest_Å": 2.75, "mean_Å": 3.04}}, "charge_e": 1.75, "volume_Å³": 12.0, "moment_μB": 0.0}, "moving_most_across_the_top": "B, 3.6 Å from the guest", "at_the_end": {"neighbours": {"B": {"count": 4, "shortest_Å": 2.58, "mean_Å": 2.72}, "Ru": {"count": 13, "shortest_Å": 2.69, "mean_Å": 2.99}}, "charge_e": 1.73, "volume_Å³": 12.0, "moment_μB": 0.0}, "jump_Å": 2.31, "neighbours_left_behind": 9, "other_atoms_that_moved_over_1_Å": ["Ru 2.5", "B 2.0", "Ru 1.7", "Ru 1.6", "Ru 1.3", "Ru 1.2", "Ru 1.2", "B 1.1", "Ru 1.1", "B 1.1"], "band": [[0.0, 0.0], [0.3, 0.96], [0.4, 1.79], [0.8, 2.96], [1.4, 2.83], [1.7, 2.82], [1.9, 2.8], [2.0, 3.18], [2.0, 3.05], [2.2, 2.99], [2.3, 2.82]], "other_bands'_tops_eV": ["3.39 (unfinished)", "3.56 (unfinished)", "5.07 (unfinished)", "6.19 (unfinished)"], "moved_with_spin": false, "rise_in_the_cell's_pressure_from_start_to_top_GPa": 2.35}, "notes_on_the_results": {"doubts": ["The motion across the top is chiefly that of other atoms, so the barrier of the hopping atom's own step may differ."]}}, {"cell": 2, "took_the_site_of_a_host_atom": "Ru", "in_r²SCAN": {"start's_distance_from_the_void_Å": 1.7, "at_the_start": {"neighbours": {"B": {"count": 2, "shortest_Å": 2.36, "mean_Å": 2.61}, "Ru": {"count": 12, "shortest_Å": 2.64, "mean_Å": 2.93}}, "charge_e": 1.68, "volume_Å³": 12.2, "moment_μB": 0.0}, "host_atoms_displaced_over_1_Å_at_the_start": {"B": 1, "Ru": 3}, "rise_in_the_cell's_pressure_on_insertion_GPa": 5.14, "estimated_change_at_a_relaxed_volume_eV": {"solution_energy": -0.32, "barrier": -0.33}, "at_the_top": {"neighbours": {"B": {"count": 3, "shortest_Å": 2.51, "mean_Å": 2.55}, "Ru": {"count": 12, "shortest_Å": 2.54, "mean_Å": 3.05}}, "charge_e": 1.68, "volume_Å³": 12.6, "moment_μB": 0.0}, "moving_most_across_the_top": "Ru, 2.5 Å from the guest", "at_the_end": {"neighbours": {"B": {"count": 2, "shortest_Å": 2.46, "mean_Å": 2.71}, "Ru": {"count": 14, "shortest_Å": 2.61, "mean_Å": 2.98}}, "charge_e": 1.74, "volume_Å³": 12.0, "moment_μB": 0.0}, "jump_Å": 2.65, "neighbours_left_behind": 8, "other_atoms_that_moved_over_1_Å": ["Ru 2.5", "B 1.5", "Ru 1.4", "Ru 1.3", "B 1.2", "B 1.0", "B 1.0"], "band": [[0.0, 0.0], [0.1, 0.74], [0.2, 0.8], [0.8, 2.24], [0.9, 1.85], [1.0, 1.72], [1.8, 2.06], [2.1, 2.09], [2.3, 1.24], [2.5, 0.69], [2.6, 0.07]], "other_bands'_tops_eV": ["2.90 (unfinished)", "3.34 (unfinished)", "3.80 (unfinished)"], "moved_with_spin": false, "rise_in_the_cell's_pressure_from_start_to_top_GPa": 2.12}}, {"cell": 2, "top_over_the_element_eV": {"r²SCAN": 1.88, "PBEsol": 2.16, "RPBE": 1.78}, "in_r²SCAN": {"start's_distance_from_the_void_Å": 2.4, "at_the_start": {"neighbours": {"B": {"count": 2, "shortest_Å": 2.71, "mean_Å": 2.81}, "Ru": {"count": 12, "shortest_Å": 2.59, "mean_Å": 2.93}}, "charge_e": 1.72, "volume_Å³": 12.6, "moment_μB": 0.0}, "host_atoms_displaced_over_1_Å_at_the_start": {"B": 4, "Ru": 4}, "rise_in_the_cell's_pressure_on_insertion_GPa": 6.22, "estimated_change_at_a_relaxed_volume_eV": {"solution_energy": -0.48, "barrier": -0.09}, "at_the_top": {"neighbours": {"B": {"count": 2, "shortest_Å": 2.43, "mean_Å": 2.46}, "Ru": {"count": 13, "shortest_Å": 2.61, "mean_Å": 2.93}}, "charge_e": 1.67, "volume_Å³": 11.6, "moment_μB": 0.0}, "moving_most_across_the_top": "B, 4.7 Å from the guest", "at_the_end": {"neighbours": {"B": {"count": 2, "shortest_Å": 2.49, "mean_Å": 2.5}, "Ru": {"count": 12, "shortest_Å": 2.64, "mean_Å": 2.83}}, "charge_e": 1.67, "volume_Å³": 11.5, "moment_μB": 0.0}, "jump_Å": 2.34, "neighbours_left_behind": 6, "other_atoms_that_moved_over_1_Å": ["Ru 2.1", "Ru 2.0", "B 1.9", "B 1.6", "Ru 1.3", "B 1.1", "B 1.1", "B 1.0", "Ru 1.0"], "band": [[0.0, 0.0], [0.0, 1.37], [0.0, 1.03], [0.0, 1.63], [0.1, 1.75], [0.8, 2.58], [1.1, 2.75], [1.5, 3.23], [1.9, 3.45], [2.1, 3.13], [2.3, 2.65]], "other_bands'_tops_eV": ["3.86 (unfinished)"], "moved_with_spin": false, "rise_in_the_cell's_pressure_from_start_to_top_GPa": 0.52}}, {"cell": 3, "doubts": ["Some of these results are doubtful; see the notes after them."], "top_over_the_element_eV": {"r²SCAN": 0.76, "PBEsol": 0.78, "RPBE": 0.66}, "in_r²SCAN": {"start's_distance_from_the_void_Å": 1.3, "at_the_start": {"neighbours": {"B": {"count": 3, "shortest_Å": 2.46, "mean_Å": 2.66}, "Ru": {"count": 13, "shortest_Å": 2.58, "mean_Å": 2.99}}, "charge_e": 1.74, "volume_Å³": 12.0, "moment_μB": 0.0, "atoms_near": "B 2.04 1.23 -0.61; Ru 0.64 -0.68 2.41; B 0.17 -2.57 -0.73; Ru -1.87 -1.71 -0.92; Ru -1.37 1.65 -1.66; Ru 1.92 -1.35 -1.53; B -1.52 2.36 0.32; Ru -2.68 0.57 0.73; Ru 0.98 0.98 -2.49; Ru 2.99 -0.14 0.68; B -2.49 -1.49 1.06; Ru -0.72 1.41 2.67; Ru 1.74 -2.47 0.86; Ru 1.75 1.97 1.73; Ru -0.89 -2.81 1.32; Ru 0.87 3.05 -0.74; Ru -1.09 -0.64 -3.15"}, "host_atoms_displaced_over_1_Å_at_the_start": {"B": 2, "Ru": 2}, "rise_in_the_cell's_pressure_on_insertion_GPa": 4.82, "estimated_change_at_a_relaxed_volume_eV": {"solution_energy": -0.32, "barrier": -0.06}, "at_the_top": {"neighbours": {"B": {"count": 4, "shortest_Å": 2.45, "mean_Å": 2.64}, "Ru": {"count": 12, "shortest_Å": 2.57, "mean_Å": 2.95}}, "charge_e": 1.68, "volume_Å³": 11.6, "moment_μB": 0.0}, "moving_most_across_the_top": "B, 5.6 Å from the guest", "at_the_end": {"neighbours": {"B": {"count": 4, "shortest_Å": 2.54, "mean_Å": 2.61}, "Ru": {"count": 13, "shortest_Å": 2.63, "mean_Å": 3.0}}, "charge_e": 1.75, "volume_Å³": 11.8, "moment_μB": 0.0}, "jump_Å": 2.39, "neighbours_left_behind": 8, "other_atoms_that_moved_over_1_Å": ["B 1.8", "Ru 1.8", "Ru 1.3", "Ru 1.3", "B 1.0", "B 1.0"], "band": [[0.0, 0.0], [0.2, 0.54], [0.7, 0.56], [1.0, 0.29], [1.3, 0.35], [1.5, 1.01], [2.0, 1.51], [2.1, 1.9], [2.2, 2.06], [2.3, 1.91], [2.4, 1.52]], "other_bands'_tops_eV": ["3.07 (unfinished)"], "moved_with_spin": false, "rise_in_the_cell's_pressure_from_start_to_top_GPa": 0.42}, "notes_on_the_results": {"doubts": ["The motion across the top is chiefly that of other atoms, so the barrier of the hopping atom's own step may differ."]}}, {"cell": 3, "top_over_the_element_eV": {"r²SCAN": -0.05, "PBEsol": -0.11, "RPBE": 0.04}, "host_settled_in_another_run_by_eV": {"r²SCAN": 0.17}, "in_r²SCAN": {"start's_distance_from_the_void_Å": 1.0, "at_the_start": {"neighbours": {"B": {"count": 2, "shortest_Å": 2.41, "mean_Å": 2.51}, "Ru": {"count": 12, "shortest_Å": 2.7, "mean_Å": 2.86}}, "charge_e": 1.68, "volume_Å³": 11.7, "moment_μB": 0.0}, "host_atoms_displaced_over_1_Å_at_the_start": {"B": 4, "Ru": 2}, "rise_in_the_cell's_pressure_on_insertion_GPa": 4.08, "estimated_change_at_a_relaxed_volume_eV": {"solution_energy": -0.29, "barrier": -0.01}, "at_the_top": {"neighbours": {"B": {"count": 2, "shortest_Å": 2.49, "mean_Å": 2.5}, "Ru": {"count": 13, "shortest_Å": 2.62, "mean_Å": 2.95}}, "charge_e": 1.69, "volume_Å³": 11.8, "moment_μB": 0.0}, "moving_most_across_the_top": "Ru, 2.6 Å from the guest", "at_the_end": {"neighbours": {"B": {"count": 2, "shortest_Å": 2.47, "mean_Å": 2.48}, "Ru": {"count": 13, "shortest_Å": 2.65, "mean_Å": 2.95}}, "charge_e": 1.7, "volume_Å³": 12.0, "moment_μB": 0.0}, "jump_Å": 2.1, "neighbours_left_behind": 5, "other_atoms_that_moved_over_1_Å": ["Ru 2.3", "B 1.8", "Ru 1.6"], "band": [[0.0, 0.0], [0.2, 0.36], [0.7, 0.62], [1.0, 0.86], [1.3, 1.13], [1.7, 1.2], [2.1, 0.64]], "other_bands'_tops_eV": ["2.09 (unfinished)"], "moved_with_spin": false, "rise_in_the_cell's_pressure_from_start_to_top_GPa": 0.05}}], "run_times": ["a search for paths on the learned potential PET-MAD-S 1.6 (109 atoms): 6,569 s on 16 vCPUs (Intel Xeon).", "r²SCAN relaxations and elastic bands in our DFT code, for a guest in a void, 11 runs (109 atoms): 24 to 128 s each on one H100.", "searches for saddles and their ends with a learned potential, and not DFT, 6 runs (109 atoms): 9 to 118 s each on one shared H100.", "a search for paths on the learned potential PET-MAD-S 1.6, 2 runs (109 atoms): 1,894 to 2,116 s each on 4 vCPUs (Intel Xeon).", "searches for lower electronic states, and single points in r²SCAN, PBEsol and RPBE, in our DFT code, 7 runs (108 to 109 atoms): 31 to 118 s each on one H100.", "r²SCAN relaxation of an element's crystal in our DFT code (2 atoms): 12 s on 8 vCPUs (AMD EPYC).", "PBEsol relaxation of an element's crystal in our DFT code (2 atoms): 8 s on 8 vCPUs (AMD EPYC).", "RPBE relaxation of an element's crystal in our DFT code (2 atoms): 9 s on 8 vCPUs (AMD EPYC).", "searches for lower electronic states, and single points in r²SCAN, PBEsol and RPBE, in our DFT code, 2 runs (108 atoms): 33 to 41 s each on one H200."]}